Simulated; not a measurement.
{"formula": "W3MoSe8", "space_group": "P-6m2", "property": "vacancy", "of": {"defect": "W vacancy", "site": ["W", "2h", "1/3", "2/3", 0.2502], "charge": 0}, "method": {"name": "r²SCAN+rVV10 supercell, relaxed in a fixed cell", "program": "dft", "known_error": "In 25 pure metals the vacancy's energy was 0.3 eV from the measured one on average and up to 1.1 eV off, and five vacancies other than O's in compounds with a gap were 0.2 to 1.1 eV too low; no alloy or metallic compound was checked, and of magnetic compounds only two oxides, whose O vacancies were 0.3 and 0.9 eV too high."}, "notes": ["Those differ slightly, which adds to the error of any difference between the runs, and can by itself fail a check.", "It is in a supercell of 108 atoms that repeats every 9.9 Å.", "In the compound the chemical potential of W is at most its element's, and wherever it is lower, the vacancy costs less by as much.", "Only the neutral defect was calculated, though in a crystal with a gap a charged one may cost less.", "An element's sites are numbered in the order in which the structure lists them.", "The values leave out spin–orbit coupling."], "caution": "The crystal's structure or ground state is in some doubt; see the notes after the results.", "values": {"formation_energy_with_its_atom_put_in_its_element_eV": 5.46, "the_same_with_no_atom_moved_eV": 5.61, "element_as": "bcc W (space group Im-3m)", "change_of_net_moment_muB": null}, "structure": {"cell": {"a": 3.301, "c": 26.271}, "sites": [["W", "1a", 0, 0, 0], ["W", "2h", "1/3", "2/3", 0.2502], ["Mo", "1b", 0, 0, 0.5], ["Se", "2g", 0, 0, 0.1869], ["Se", "2g", 0, 0, 0.3136], ["Se", "2h", "1/3", "2/3", 0.0634], ["Se", "2h", "1/3", "2/3", 0.4369]], "relaxed_in": "r²SCAN+rVV10", "starting_structure": "an ordered model of a disordered alloy, made by putting other elements into a structure from the Materials Project or the Crystallography Open Database and relaxing it with the learned potential PET-OMat"}, "ground_state": {"method": "r²SCAN+rVV10", "program": "dft", "energy_above_hull_meV_per_atom": 1, "magnetic_order": "none"}, "notes_on_the_results": {"notes": ["Of the sites that DFT relaxed, the cheapest is W2. The energy with no atom moved is rough, since it adds the gain by relaxing as found on the relaxation's coarser k-points.", "Relaxing moves the nearest atoms: 6 Se by 0.02 Å inwards.", "It has a moment of 2.22 μB. This cell's electrons don't divide between the spins in whole numbers, as a lone defect's would, so its moment is unsure. The crystal's gap in r²SCAN+rVV10 is 1.04 eV, and the vacancy leaves 6.0 empty states in it, about 0.3 eV above the valence band (from −0.4 to 0.7 eV in this cell).", "The final run's finer k-points raised the vacancy's energy by 0.11 eV, which is included. A learned potential (PET-OMat) gave DFT its first guesses, and found no other low minimum by pushing the atoms around this vacancy. 11 further starting structures for DFT had a new bond or two between the vacancy's anions. Those gave no clearly lower form. Also relaxed: W1 from a starting structure with bonded anions, at the same energy (its largest move is W's 0.06 Å); W1 from its first guess, 0.01 eV higher (its largest move is Se's 0.05 Å).", "The remaining notes are on the crystal's structure and ground state.", "At its size, the gap in r²SCAN+rVV10 is typically 20 to 40% too narrow, by our tests, and can be under half the real one."]}, "run_times": {"this_property": ["The learned potential PET-OMat, relaxations of a supercell with a vacancy (107 atoms, 2 defect positions): 53 s on 16 vCPUs (AMD EPYC).", "r²SCAN+rVV10 relaxation in a fixed cell, 27 runs (4 k-points): from 45 s (108 atoms, 4 steps) to 5.3 min (107 atoms, 16 steps) on 16 vCPUs (AMD EPYC), summing to 79 min.", "r²SCAN+rVV10 single point, 50 runs (107 atoms, spin-polarised): from 54 s to 7.4 min (both of those: 4 k-points) on 16 vCPUs (AMD EPYC), summing to 2.5 h.", "r²SCAN+rVV10 single point (12 atoms, 81 k-points): 16 s on 4 vCPUs (Intel Xeon Platinum 8488C).", "r²SCAN+rVV10 single point, with its SCF unconverged, 2 runs (107 atoms, 4 k-points, spin-polarised): 37 to 38 min each on 16 vCPUs (AMD EPYC).", "r²SCAN+rVV10 single point, 2 runs (107 atoms, 4 k-points, spin-polarised): 58 to 68 min each on 32 vCPUs (Intel Xeon).", "r²SCAN+rVV10 single point, 3 runs (107 atoms, 4 k-points, spin-polarised): 14 to 15 min each on 16 vCPUs (AMD EPYC), summing to 43 min.", "Together these used 159 vCPU-hours.", "Its runs, timed or not, include those on the perfect crystal, but not any shared ones behind its element's energy."]}}